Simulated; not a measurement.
{"formula": "Sr3Ni2Cu2Sb4", "space_group": "P-3m1", "property": "Bader charges", "method": {"name": "r²SCAN+rVV10, with Bader's analysis of the density", "program": "our DFT code", "known_error": "In our tests on over 100 crystals, our DFT code's and VASP's mean charges of an element differed by 0.01 e in the median, and by about 0.3 e at most, in perchlorates, where our DFT code's match a calculation with all the electrons."}, "notes": ["Sites are numbered by element in the order of the structure's list, and are given only where an element's atoms differ by 0.05 e or more.", "A Bader charge is not an oxidation state: in a salt it's usually smaller, and in an alloy it also counts how the atoms share the space.", "Our own script averages the atoms' charges, and gives any maximum of the density on a bond between two like atoms of a non-metal or metalloid to those atoms.", "Electrons between the atoms, as in an electride, count as an atom's unless the density has a maximum there.", "The values leave out spin–orbit coupling."], "values": {"mean_charges_e": {"Sr": 1.4, "Ni": -0.24, "Cu": -0.32, "Sb": -0.77}, "charges_of_unlike_sites_e": {"Sb1": -1.07, "Sb2": -0.46}, "mean_basin_volumes_Å3": {"Sr": 19.7, "Ni": 18.2, "Cu": 19.8, "Sb": 33.8}}, "structure": {"cell": {"a": 4.382, "c": 16.253}, "sites": [["Sr", "1a", 0, 0, 0], ["Sr", "2c", 0, 0, 0.2787], ["Ni", "2d", "1/3", "2/3", 0.4354], ["Cu", "2d", "1/3", "2/3", 0.8585], ["Sb", "2d", "1/3", "2/3", 0.1383], ["Sb", "2d", "1/3", "2/3", 0.587]], "relaxed_in": "r²SCAN+rVV10", "starting_structure": "a calculated one from the Alexandria database"}, "ground_state": {"method": "r²SCAN+rVV10", "program": "our DFT code", "energy_above_hull_meV_per_atom": 86, "magnetic_order": "none"}, "run_times": {"this_property": ["Our DFT code, r²SCAN+rVV10 single point with Bader charges (11 atoms, 363 k-points): 15 s on 16 vCPUs (Intel Xeon)."]}}